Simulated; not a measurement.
{"formula": "CaFeGe2O6", "space_group": "C2/c", "property": "orbital make-up of the electronic states", "method": {"name": "r²SCAN+U (U = 2.5 eV on Fe), with Löwdin's projections of the states", "program": "our DFT code", "known_error": "In our tests on eleven compounds of Cr to Ni, VASP's U, which acts on other orbitals than our DFT code's, gave the d states 1 to 9 points more of the valence edge, in one made the lowest empty state another band's, and moved the d states' centre up by up to 0.4 eV and the anion's p down by up to 0.6 in the five where those were compared, while another choice of orbitals often changes a share by 10 to 60% of itself."}, "notes": ["Our DFT code projects the states on free atoms' orbitals, made orthogonal by Löwdin's method, and our own script averages over energy, so counts and shares are approximate.", "A shell's centre is the mean energy of the middle 80% of its filled states, over all its element's atoms, and its marks are the means around their 10% and 90% points. Its count includes its share of the bonds, so a formally empty shell has one too.", "What a shell has below the lowest energy that is counted, as in the 2s bands of N, O and F, is left out, so its count can be short.", "Energies are from the valence-band top, and states are counted down to −12 eV, or −17 for Ge 4s. A shell may have gaps between its marks, so its centre is a mean and needn't be a level. Weight in a distant band can pull a mark far out, and the centre too.", "The U lowers the filled states of the shell that it acts on and raises the empty ones, so these figures depend on its size.", "The shares of the highest filled and the lowest empty state are means over any states that are degenerate with them. Those within 0.3 eV can differ, since a flatter band nearby can outweigh that state.", "The empty d shell of Ca is projected on for the shares, and not for the counts.", "The d shell of Ca is wide enough to take in part of the neighbours' states, so its weight in the filled states can be too high.", "The remaining notes are on the crystal's structure and ground state.", "In our tests on oxides, the gap in r²SCAN with a U missed measured ones by 0.5 eV on average, and was about as often too wide as too narrow.", "r²SCAN+U can choose the wrong magnetic order, or give one to a crystal that really has none."], "caution": "Some of these results are doubtful; see the notes after them.", "structure": {"cell": {"a": 10.187, "b": 9.055, "c": 5.433, "beta": 103.82}, "sites": [["Ca", "4e", 0, 0.1948, 0.25], ["Fe", "4e", 0, 0.588, 0.25], ["Ge", "8f", 0.2139, 0.0985, 0.7713], ["O", "8f", 0.1116, 0.4053, 0.142], ["O", "8f", 0.1324, 0.2581, 0.6521], ["O", "8f", 0.1427, 0.0332, 0.0232]], "relaxed_in": "r²SCAN+U (U = 2.5 eV on Fe)", "starting_structure": "a calculated one from the Materials Project"}, "values": {"filled_shells": {"Fe 3d": {"electrons_per_atom": 6.2, "centre_eV": -3.39, "lower_mark_eV": -6.1, "upper_mark_eV": -0.4}, "Ge 4s": {"electrons_per_atom": 0.5, "centre_eV": -9.42, "lower_mark_eV": -10.7, "upper_mark_eV": -6.6}, "Ge 4p": {"electrons_per_atom": 1.0, "centre_eV": -6.38, "lower_mark_eV": -8.1, "upper_mark_eV": -4.0}, "O 2p": {"electrons_per_atom": 5.1, "centre_eV": -4.68, "lower_mark_eV": -7.8, "upper_mark_eV": -2.7}}, "shares_within_0.3_eV_of_the_valence_band_top_percent": {"Fe 3d": 91, "O 2p": 7, "Ge 4s": 1, "the rest": 1}, "shares_within_0.3_eV_of_the_conduction_band_bottom_percent": {"Ge 4s": 24, "O 2p": 15, "Fe 3d": 1, "Ge 4p": 1, "the rest": 58}, "shares_of_the_highest_filled_state_percent": {"Fe 3d": 92, "O 2p": 6, "the rest": 1}, "shares_of_the_lowest_empty_state_percent": {"Ge 4s": 24, "O 2p": 12, "Fe 3d": 2, "the rest": 63}}, "ground_state": {"method": "r²SCAN+U", "program": "our DFT code", "energy_above_hull_meV_per_atom": 6, "magnetic_order": "antiferromagnetic"}, "notes_on_the_results": {"notes": ["The rest of the states lies in shells that aren't named, such as most elements' outer s, or in no orbital, as between the atoms. At the conduction-band bottom it is so large that the named shells are a poor description. Most metals' empty p shells aren't projected on, so their neighbours' counts and shares take in part of that weight.", "The remaining notes are on the crystal's structure and ground state.", "The crystal's relaxation began in space group P-1 with 20 atoms in the primitive cell, and ended within 0.03 Å of the higher symmetry of space group C2/c.", "The electrons with a U may settle in several states, and this is the lowest that a search found in this cell."]}, "run_times": {"this_property": ["Our DFT code, r²SCAN+U single point with density of states, 2 runs (40 atoms, 45 k-points, 396-point k-mesh for the density of states, spin-polarised): 6.2 to 6.7 min each on 16 vCPUs (AMD EPYC).", "Of these, the runs added for the analysis of the shells (methods run: r²SCAN+U) used 98 vCPU-minutes.", "Of these, the runs added for the analysis of the band edges (methods run: r²SCAN+U) used 1.8 vCPU-hours.", "A calculation may also rest on runs that weren't added for it."]}}